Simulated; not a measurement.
{"step": "H2O* + O* → 2 OH*", "face": "IrSi(011)", "about": "Part of a network of reactions for the thermal atomic layer deposition of IrSi on itself. The slab was cut from the crystal at rev-vdW-DF2's lattice (a = 5.556, b = 3.295, c = 6.265 Å), and is 7.4 Å thick, with its lowest 50% of atoms held and Si outermost. In rev-vdW-DF2 it had the lowest surface energy, by only 1 to 3%, of 38 endings of 9 low-index faces that aren't polar, each in its smallest cell, at chemical potentials midway between those of the film's equilibria with its two neighbouring solids. In rev-vdW-DF2's tests of this slab with Cl, CO and an adatom, a finer k-mesh than the energies' moved an energy of adsorption by up to 0.03 eV (1.6%), and more held layers by 0.07 eV (4.1%), where the percentages are of those energies' mean size.", "method": "Plane-wave PAW DFT in our DFT code. rev-vdW-DF2 made the structures and vibrations, from starts that learned potentials proposed, and r²SCAN+rVV10, optB88-vdW and RPBE are single points on those structures. optB88-vdW is close kin to rev-vdW-DF2, so their agreement shows little, and RPBE has no dispersion, so it binds large fragments too weakly. A star marks what is adsorbed. Each fragment is alone in its cell on a clean face, where a film that grows is crowded and rough. Energies are electronic, with no zero-point energy unless they say so. The slab is Ir48Si48, with its lowest 48 atoms held, in a cell of 1.57 nm² by 22.5 Å, with a dipole correction. Its k-mesh is 2×2 shifted for structures and 2×2 shifted for energies, which are extrapolated from a Gaussian smearing of 0.2 eV. Each energy had a search for lower electronic states. rev-vdW-DF2's also tested for a magnet, and the other methods have spin only where it found one. Wavenumbers are with the slab held still, so by the reduced mass the stretch of a bond to one of its atoms is too low, by up to about half where that atom is much the lighter. Reactants and products are each at their lowest found, and apart, from runs that aren't among those timed here. Atoms count as bonded within 1.22 times the sum of their covalent radii plus 0.1 Å, and hollows of different stacking aren't told apart.", "search": "The learned potential PET-MAD began 18 scans and 40 guesses with the bonds half made, and refined the lowest, which it also tried at 24 other places. Another learned potential climbed from 32 copies of the lowest tops. DFT tried 3 of the lowest paths, and a lower one may exist. Moves between sites and conformers are taken to be faster than the step. One calculator jumped between all these structures, which is the likely cause of any warning on its trajectory's energy.", "known_errors": ["Against 15 barriers of small molecules on Ru, Rh, Ir and NiAl, derived from measurements (three are those of functionals that match molecular beams, one of them RPBE), the mean absolute error was 0.41 eV (46% of the mean size) in rev-vdW-DF2, 0.50 (55%) in r²SCAN+rVV10, 0.35 (39%) in optB88-vdW and 0.16 (18%) in RPBE. On average rev-vdW-DF2 put the 7 from the gas 0.56 eV (77%) too low, the 5 splittings on the surface 0.29 eV (31%) too low and the 3 recombinations 0.28 eV (22%) too high. In rev-vdW-DF2, 29 differences between them of over 0.2 eV (0.87 on average) were 58% off, and 86% had the right sign. So rev-vdW-DF2 missed our pass mark (0.2 eV and 25%, with differences under 50% off and 85% right in sign). RPBE met it. Trends between faces are barely tested. No measured case had a halogen, a precursor or a large ligand, or was on Mo or a silicide.", "A random 162 steps were searched again on PET-MAD alone, about three times as hard and from another seed. In rev-vdW-DF2 its top was over 0.1 eV lower (about 14% of a typical barrier) in 24, and that much higher in 11. Only 10 of the lower ones were converged saddles that lead to the products, and those were at most 0.5 eV lower.", "As a test of the program alone, VASP made r²SCAN+rVV10 single points on the same structures for 1099 steps of smaller fragments without spin. Its barriers differed from our DFT code's by a mean 0.004 eV (0.6% of their mean size), and by at most 0.03."], "outcome": "The top is a saddle that was converged on DFT's forces, with a negative curvature along its mode. DFT relaxations from its two sides gave the structures before and after it. Those could stop at 0.05 eV/Å, so either may be a shelf and no true minimum.", "top_above_the_reactants_eV": {"rev-vdW-DF2": 0.02, "r²SCAN+rVV10": 0.16, "optB88-vdW": -0.05, "RPBE": 0.02, "range": "0.21 eV, of values near zero (0.21 eV without RPBE)"}, "reaction_energy_eV": {"rev-vdW-DF2": -1.95, "r²SCAN+rVV10": -2.09, "optB88-vdW": -2.0, "RPBE": -2.08, "range": "0.14 eV, 7% of their mean size (0.14 eV without RPBE)", "signs": "agree"}, "rates": {"about": "By transition-state theory, at kT/h over the highest in free energy of the top and the two sides, with no tunnelling, diffusion or count of equivalent paths. Where two fragments meet, a constant is per site, and is to be multiplied by both coverages. The adsorbate's atoms vibrate harmonically on a rigid slab, with imaginary modes and those under 50 cm⁻¹ raised to that, which understates the entropy of what is loosely bound.", "°C": [200, 300, 400], "forward": {"rev-vdW-DF2_zero_point_change_to_the_top_eV": -0.12, "rev-vdW-DF2_prefactor_over_the_top_at_300_°C_per_s": "2.7e+12", "log10_rate_constant_per_s": {"rev-vdW-DF2": [13.0, 13.1, 13.1], "r²SCAN+rVV10": [12.0, 12.1, 12.1], "optB88-vdW": [13.0, 13.1, 13.1], "RPBE": [13.0, 13.1, 13.1], "range": [1.0, 1.0, 1.0], "range_without_RPBE": [1.0, 1.0, 1.0]}}, "backward": {"rev-vdW-DF2_zero_point_change_to_the_top_eV": -0.1, "rev-vdW-DF2_prefactor_over_the_top_at_300_°C_per_s": "2.3e+12", "log10_rate_constant_per_s": {"rev-vdW-DF2": [-8.0, -4.3, -1.7], "r²SCAN+rVV10": [-10.4, -6.5, -3.7], "optB88-vdW": [-8.5, -4.7, -2.0], "RPBE": [-9.3, -5.4, -2.6], "range": [2.4, 2.2, 2.0], "range_without_RPBE": [2.4, 2.2, 2.0]}}}, "in_rev-vdW-DF2": {"apart": {"H2O*": "O to 1 Si", "O*": "O to 1 Ir and 1 Si", "OH*": "O to 1 Si"}, "along_the_path": {"before": {"eV_against_the_top_on_the_structures_mesh": -0.06, "parting_O1–H2_Å": 1.04, "forming_H2–O4_Å": 1.53, "bonded": "O to 1 Si"}, "top": {"eV_against_the_top_on_the_structures_mesh": 0.0, "parting_O1–H2_Å": 1.22, "forming_H2–O4_Å": 1.22, "bonded": "O to 1 Ir; O to 1 Si"}, "after": {"eV_against_the_top_on_the_structures_mesh": -0.32, "parting_O1–H2_Å": 1.91, "forming_H2–O4_Å": 0.99, "bonded": "O to 2 Ir; O to 1 Si"}}, "at_the_top": {"bonds_to_the_slab_Å": {"O1–Ir(s)": [2.22], "O4–Si(s)": [1.6]}, "own_bonds_Å": {"O1–H2": 1.22, "O1–H3": 0.97, "H2–O4": 1.22}, "bader_charge_e": -1.35, "bader_charges_e": {"O1": -1.08, "H2": 0.62, "H3": 0.54, "O4": -1.42}, "work_function_eV": {"clean": 4.95, "with_it": 5.21}, "d_band_centre_of_the_bonded_atoms_when_clean_eV": -2.14, "largest_move_of_a_slab_atom_Å": 0.24, "wavenumbers_cm-1": "763i 88 141 178 328 385 584 787 830 1194 1493 3690", "structure_Å": "O1 0.00 0.00 1.61; H2 -1.19 0.25 1.69; H3 0.45 0.67 2.15; O4 -2.38 0.53 1.71; Ir(s) 1.01 -0.04 -0.36; Si(s) -2.95 0.69 0.23"}}, "notes": ["In optB88-vdW the top lies below the reactants or the products, so the barrier is only the rise to the higher of those."], "run_times": ["a search for a fragment's poses with the learned potential PET-MAD (99 atoms): 158 s on 16 vCPUs (AMD EPYC).", "a search for a step's saddles with the learned potential PET-MAD (100 atoms): 569 s on 16 vCPUs (AMD EPYC).", "rev-vdW-DF2 search for a saddle and its ends in our DFT code, with the learned potential PET-MAD choosing the steps, 2 runs (100 atoms): 456 to 859 s each on 16 vCPUs (AMD EPYC, Intel Xeon).", "rev-vdW-DF2 relaxation of a slab in our DFT code (96 atoms): 55 s on 16 vCPUs (AMD EPYC).", "rev-vdW-DF2 single point on a slab in our DFT code, with a search for lower electronic states, 3 runs (96 to 100 atoms): 24 to 241 s each on 16 vCPUs (AMD EPYC).", "r²SCAN+rVV10 single point on a slab in our DFT code, with a search for lower electronic states, 2 runs (96 to 100 atoms): 126 to 137 s each on 16 vCPUs (AMD EPYC).", "optB88-vdW single point on a slab in our DFT code, with a search for lower electronic states, 2 runs (96 to 100 atoms): 24 to 38 s each on 16 vCPUs (AMD EPYC).", "RPBE single point on a slab in our DFT code, with a search for lower electronic states, 2 runs (96 to 100 atoms): 22 to 23 s each on 16 vCPUs (AMD EPYC).", "searches for saddles and their ends with a learned potential, and not DFT (100 atoms): 50 s on one shared H100.", "rev-vdW-DF2 force constants of an adsorbate by finite differences in our DFT code (100 atoms): 1,359 s on 16 vCPUs (Intel Xeon)."]}